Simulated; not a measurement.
{"formula": "BiSbO4", "space_group": "C2/c", "property": "point defect", "of": {"defect": "F on O's site", "site": ["O", "8f", 0.0963, 0.0921, 0.9614]}, "method": {"name": "r²SCAN supercell at one k-point, searched from several starting structures in PBEsol, corrected for its size, and set against HSE06's band edges", "program": "VASP 6.6.1, with our DFT code for the band edges and the permittivity, and pydefect 0.10.1 for the correction", "known_error": "Twenty donors' levels were 0.15 eV from measured ones on average, but the seven deeper than 0.1 eV were 0.4 off and the worst 1.4; formation energies were 0.5 eV off for Schottky and Frenkel pairs, nearly all in halides, and a like calculation of neutral oxygen vacancies was 0.8 eV off."}, "notes": ["Charges from +1 to −1 were calculated, in a supercell of 60 atoms whose images lie 9.5 Å apart. There, at one mean-value k-point, away from Γ, VASP relaxed twelve defect structures with PBEsol, and then, with r²SCAN, the best at each charge that the defect held. A relaxation stops, often at its first step in the second functional, once it is predicted to gain under 4 meV more in the first or 8 meV in the second, and that gain is counted. One that runs out of steps may have up to 50 meV left. The size correction (after Kumagai and Oba) uses a static permittivity of 15 to 25 by axis. Of two sites it is on the one that is lowest at a charge of +1, by 0.03 eV in PBEsol. Its other charges were started only there, and on another site its levels may differ.", "Only the nearest neighbours are listed, so longer bonds may be left out. In such a compound of Bi, HSE06's gap may be too wide as well as too narrow, and the levels' depths err with it. The edges' error also passes into the formation energies of charged states, and of those with a shallow or localised carrier.", "The remaining notes are on the crystal's structure and ground state.", "With spin–orbit coupling a gap in r²SCAN is usually too narrow, so it needn't be nearer the real one than the gap without."], "caution": "Some of these results are doubtful; see the notes after them.", "values": {"host_band_gap_eV": 4.29, "stable_charges": null, "transition_levels": [{"charges": "+1/0", "above_valence_band_eV": null, "below_conduction_band_eV": null}, {"charges": "0/-1", "above_valence_band_eV": null, "below_conduction_band_eV": null}], "formation_energy_with_fermi_level_at_valence_band_top_eV": {"+1": -2.3, "0": null, "-1": 5.21}, "formation_energy_with_fermi_level_in_mid_gap_eV": -0.15, "growth_for_these_energies": {"favours_the_defect": "most", "chemical_potentials_from_elements_at_0_K_eV": {"F": -3.37, "O": -2.04}, "in_equilibrium_with": ["solid Sb₂O₃ from the Materials Project", "solid Bi₇O₅F₁₁ from the Materials Project", "solid BiSb₃O₈ from our own calculations"]}, "unpaired_electrons": {"+1": 0, "0": 1, "-1": 0}}, "structure": {"cell": {"a": 12.056, "b": 4.917, "c": 5.507, "beta": 104.96}, "sites": [["Bi", "4e", 0, 0.2379, 0.25], ["Sb", "4c", 0.25, 0.25, 0], ["O", "8f", 0.0963, 0.0921, 0.9614], ["O", "8f", 0.1879, 0.4599, 0.6828]], "relaxed_in": "r²SCAN", "starting_structure": "a measured one from the Crystallography Open Database"}, "ground_state": {"method": "r²SCAN", "program": "our DFT code", "energy_above_hull_meV_per_atom": 0, "magnetic_order": "none"}, "notes_on_the_results": {"notes": ["Aligned by the mean electrostatic potential, HSE06's valence-band top lies 0.77 eV below r²SCAN's, and its conduction-band bottom 0.23 eV above r²SCAN's, whose gap is 3.29 eV with the supercell's settings. These values leave out spin–orbit coupling, which narrows the ground state's gap by 0.19 eV. Unless it is said below, a deep level stays put while those edges move, so its depth changes by that edge's shift.", "At a charge of +1, it has 1 Sb at 2.04 Å and 2 Bi at 2.43 to 2.55 Å, where O had 1 Sb at 1.97 Å and 2 Bi at 2.15 to 2.31 Å. At a charge of −1, it has 2 Bi at 2.29 Å, 3 O at 2.43 to 2.76 Å and 1 Sb at 2.47 Å, where O had 1 Sb at 1.97 Å, 2 Bi at 2.15 to 2.31 Å and 2 O at 2.62 Å, and lies 0.8 Å off the site. At a charge of 0 the defect has the localised electron. 31% of its orbital is on one Sb, with 38% in all on four O and 6% on one F nearby. The Sb's 5 bonds to O, of 1.94 to 1.98 Å, lengthen by between 0.03 and 0.11 Å, and its bond to F, of 2.04 Å, lengthens by 0.21 Å.", "The following capture's numbers are only for information, and aren't settled, since the energy of one of its two charges isn't. At a charge of 0 the defect can capture a hole from the valence-band top, which frees 3.70 eV. The atoms then move, by 2.5 amu^½ Å in mass-weighted distance, and give 1.24 eV to phonons, so the emission peaks at 2.46 eV. Of that relaxation, 0.30 eV is the correction for the cell's size, mostly for the ions' polarisation beyond it. The motion and its forces are only those within the cell. By the forces that set off that motion, the phonons' mean energy is 65 meV, and so the Huang–Rhys factor is 19. That makes the band 0.67 eV wide at half its height in the cold, and 0.73 eV at 300 K. The two states' parabolas cross 1.2 eV up, which is the classical barrier to capture without light. Any error in HSE06's gap passes into these energies.", "At a charge of 0 the electron is loosely trapped. In our tests such ones came out up to 1.1 eV deeper than in HSE06, so that charge's energy and levels aren't settled.", "These numbers aren't settled, and are only for information. The charges that came out stable are +1, 0 and −1. With the Fermi level at the valence-band top, the formation energy came out at 1.40 eV at a charge of 0. A localised carrier's energy is from an orbital of the distorted cell without it, and moves with its band edge from r²SCAN to HSE06. Counted from the valence-band top, the runs put the level (+1/0) at 3.70 eV and the level (0/−1) at 3.81 eV.", "F₂ and O₂ are taken as no richer than at 1000 K and 1 bar, and all else is at 0 K. With the Fermi level less than 2.30 eV above the valence-band top its energy is below zero, so it would form until it had pushed the Fermi level back.", "The remaining notes are on the crystal's structure and ground state.", "Without spin–orbit coupling, a wide gap in r²SCAN of an oxide of Bi is typically within about 10% of the measured edge of absorption."]}, "run_times": {"this_property": ["Our DFT code, r²SCAN single point (12 atoms, 60 k-points): 7 s on 4 vCPUs (AMD EPYC).", "Our DFT code, HSE06 single point with band energies (12 atoms, 48 k-points, bands at 1 k-point): 37 s on 16 vCPUs (AMD EPYC).", "Our DFT code, r²SCAN single point with band energies (12 atoms, 120 k-points, bands at 4 k-points): 11 s on 4 vCPUs (AMD EPYC).", "Our DFT code, r²SCAN DFPT Γ-point phonons, permittivity and Born charges with their ground state (12 atoms, 60 k-points, further k-points of its own for the field's response): 15 s on 16 vCPUs (AMD EPYC).", "pydefect, finite-size charge corrections, 17 runs: 2 to 3 s each on 4 vCPUs (AMD EPYC), summing to 47 s.", "Its runs, timed or not, include those on the perfect crystal, and any on an element, but not those behind its hull of competing phases."]}}